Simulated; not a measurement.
{"formula": "Zr3Fe", "space_group": "Immm", "property": "plasma frequency and Fermi velocity", "method": {"name": "r²SCAN", "program": "The DFT code and BoltzTraP2 26.3.1", "known_error": "In our tests on 28 metals, its plasma frequencies missed the measured ones by 13% in the median and were mostly too high, most of all in the magnets Fe and FeSn, at 1.7 and 2.6 times the measured."}, "notes": ["BoltzTraP2 interpolated the bands from 1450 irreducible k-points. The sums over the Fermi surface are at 300 K, without spin–orbit coupling. The plasma frequency is Drude's, unscreened. All electrons are taken to have one mean free path λ, which isn't calculated. Correlations that make electrons heavier are left out.", "These are the figures of the magnetic order that is given, and can change much with that order.", "The remaining notes are on the crystal's structure and ground state.", "r²SCAN puts the magnetic metals Cr, Fe and Co too low in energy beside many of their compounds, so one that has been made can seem unstable, most of all where that element is among its competing phases.", "r²SCAN can give a metal moments that are too large, or that the real one lacks, and can choose the wrong order."], "caution": "The crystal's structure or ground state is in some doubt; see the notes after the results.", "structure": {"cell": {"a": 3.334, "b": 4.864, "c": 9.847}, "sites": [["Zr", "2a", 0, 0, 0], ["Zr", "4j", 0.5, 0, 0.2905], ["Fe", "2c", 0.5, 0.5, 0]], "relaxed_in": "r²SCAN", "starting_structure": "a guess, made by putting other elements into a known structure and scaling its cell"}, "values": {"plasma_frequency_eV": 3.57, "rms_fermi_velocity_1e5_m_per_s": 3.35, "resistivity_times_mean_free_path_1e-16_ohm_m2": 13.8, "lowest_plasma_frequency_eV": 3.03, "highest_plasma_frequency_eV": 4.19, "resistivity_times_mean_free_path_along_best_axis_1e-16_ohm_m2": 10.3, "resistivity_times_mean_free_path_along_worst_axis_1e-16_ohm_m2": 19.4}, "ground_state": {"method": "r²SCAN", "program": "dft", "energy_above_hull_meV_per_atom": 114, "magnetic_order": "antiferromagnetic"}, "notes_on_the_results": {"notes": ["The plasma frequency is 4.19 eV along a, 3.41 along b and 3.03 along c, with a root mean square of 3.57. On their own k-mesh, these sums have 0.87 states per eV and atom at the Fermi level.", "The resistivity times λ is 10.3 × 10⁻¹⁶ Ω m² along a, 14.5 along b and 19.4 along c, with a harmonic mean of 13.8.", "The remaining notes are on the crystal's structure and ground state.", "Another structure of this formula, a measured one (COD 1527778) in space group Cmcm, lies 34 meV per atom below the crystal."]}, "run_times": {"this_property": ["r²SCAN single point with band energies, 8 runs (8 atoms, 576 k-points, spin-polarised): from 19 s (bands at 92 k-points) to 69 s (bands at 572 k-points) on 16 vCPUs, summing to 5.2 min.", "BoltzTraP2, band interpolation and Boltzmann transport, 4 runs (8 atoms): from 5 s (16 bands, 92 irreducible k-points) to 15 s (18 bands, 1,450 irreducible k-points) on 4 vCPUs (Intel Xeon), summing to 31 s.", "Together these used 86 vCPU-minutes."]}}